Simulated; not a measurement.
{"formula": "CaPtSb", "space_group": "Pnma", "property": "electric field gradients and quadrupole couplings", "method": {"name": "r²SCAN", "program": "dft", "known_error": "These runs use's own PAW data, which differ from the ground state's."}, "notes": ["The gradients are for atoms at rest. Vzz is the tensor's principal value of largest size. A coupling is the size of eQVzz/h, for the isotope's tabulated quadrupole moment Q (Stone, IAEA, INDC(NDS)-0833, 2021).", "Spin–orbit coupling is left out, which can move the gradients at and beside Pt and Sb. In our tests it moved some heavy elements' by next to nothing, and Bi's in Bi₂Se₃ by over half.", "We haven't compared a gradient at Pt with measurement, so the known error doesn't cover it."], "caution": "Some of these results are doubtful; see the notes after them.", "structure": {"cell": {"a": 7.367, "b": 4.6, "c": 7.903}, "sites": [["Ca", "4c", 0.0075, 0.25, 0.1982], ["Pt", "4c", 0.3037, 0.25, 0.9153], ["Sb", "4c", 0.1872, 0.25, 0.5908]], "relaxed_in": "r²SCAN", "starting_structure": "a calculated one from the Materials Project"}, "values": {"sites": {"Ca": {"Vzz_1e21_V_per_m2": 0.32, "asymmetry": 0.3, "isotope": "43Ca", "quadrupole_coupling_size_MHz": 0.319, "highest_NQR_line_MHz": 0.068}, "Pt": {"Vzz_1e21_V_per_m2": 11.8, "asymmetry": 0.15, "Vzz_axis": "along a (towards a neighbouring Sb)"}, "Sb": {"Vzz_1e21_V_per_m2": 10.3, "asymmetry": 0.11, "isotope": "121Sb", "quadrupole_coupling_size_MHz": 136, "highest_NQR_line_MHz": 40.6}}}, "ground_state": {"method": "r²SCAN", "program": "dft", "energy_above_hull_meV_per_atom": 0, "magnetic_order": "none"}, "notes_on_the_results": {"notes": ["By Löwdin's projections in the DFT code, Pt's d orbitals hold 9.14 electrons, and dxy + dx²−y² − (dxz + dyz)/2 − dz² is −0.01, with z along the axis of Vzz. These counts move charge from anions to cations, so they compare only between sites with like neighbours, and to about 0.03 electron. A positive imbalance makes Vzz more positive, but uneven p orbitals, which aren't counted, often outweigh it.", "The gradient at Pt is what is left of large parts that cancel.", "At Ca and Sb, a coarser mesh of k-points may change the gradient by up to a quarter, or by 0.04 × 10²¹ V/m² where it is small.", "The remaining notes are on the crystal's structure and ground state.", "Learned potentials relaxed some other structures of this formula and put them higher, and DFT didn't calculate them, so one may still be lower."]}, "run_times": {"this_property": ["r²SCAN single point with electric field gradients (12 atoms, 672 k-points): 54 s on 4 vCPUs (Intel Xeon).", "r²SCAN single point with electric field gradients on a coarser k-mesh as a check (12 atoms, 320 k-points): 71 s on 4 vCPUs (Intel Xeon).", "r²SCAN single point (12 atoms, 320 k-points): 42 s on 4 vCPUs (AMD EPYC).", "Together these used 11 vCPU-minutes."]}}